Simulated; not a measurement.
{"formula": "HgCd7Te8", "space_group": "F-43m", "property": "point defect", "of": {"defect": "interstitial Te"}, "method": {"name": "HSE06 supercell at one k-point, with the atoms relaxed from where r²SCAN+rVV10 left them after a search in PBEsol, and corrected for its size, with r²SCAN+rVV10's changes of energy in a larger supercell of 128 atoms", "program": "VASP 6.6.1, with our DFT code for the band gap and the permittivities, and pydefect 0.10.1 for the correction", "known_error": "This sort of defect wasn't checked systematically, but donors' levels deeper than 0.1 eV were 0.3 eV from measured ones on average, and anion vacancies' 0.5 eV; those tests had no larger supercell and no relaxation in the hybrid."}, "notes": ["Charges from +2 to −2 were calculated, in a supercell of 64 atoms whose images lie 13.0 Å apart. There, at one mean-value k-point, away from Γ, VASP relaxed 41 defect structures with PBEsol, and then, with r²SCAN+rVV10, the best at each charge that the defect held. A relaxation stops, often at its first step in the second functional, once it is predicted to gain under 4 meV more in the first or 8 meV in the second, and that gain is counted. One that runs out of steps may have up to 50 meV left. The size correction (after Kumagai and Oba) uses a static permittivity of 11.7.", "Each charge's spin was chosen at a k-point that splits degenerate levels, and in PBEsol unless another came close there, so a higher one may be the true one. Only its likeliest places were calculated, so a lower one may have been missed. Only the nearest neighbours are listed, so longer bonds may be left out.", "The remaining notes are on the crystal's structure and ground state.", "Without spin–orbit coupling, a narrow gap in r²SCAN+rVV10 of a compound of Sb, Te, Hg or Tl can be too wide as well as too narrow.", "With spin–orbit coupling a gap in r²SCAN+rVV10 is usually too narrow, so it needn't be nearer the real one than the gap without."], "caution": "Some of these results are doubtful; see the notes after them.", "values": {"host_band_gap_eV": 1.28, "stable_charges": [2, 1, 0], "transition_levels": [{"charges": "+2/+1", "above_valence_band_eV": 0.25, "below_conduction_band_eV": 1.03}, {"charges": "+1/0", "above_valence_band_eV": 0.3, "below_conduction_band_eV": 0.97}], "capture_of_a_carrier": {"charge_before": 1, "captures": "electron", "zero_phonon_line_eV": 0.97, "relaxation_energy_eV": 0.18, "mean_phonon_energy_meV": 15, "huang_rhys_factor": 12.5, "classical_barrier_to_nonradiative_capture_eV": 0.86, "emission_peak_if_radiative_eV": 0.79, "emission_width_at_300_K_eV": 0.23}}, "structure": {"cell": {"a": 13.037}, "sites": [["Hg", "4a", 0, 0, 0], ["Cd", "4b", 0.5, 0.5, 0.5], ["Cd", "24g", 0.0003, 0.25, 0.25], ["Te", "16e", 0.375, 0.375, 0.375], ["Te", "16e", 0.8747, 0.8747, 0.8747]], "relaxed_in": "r²SCAN+rVV10", "starting_structure": "an ordered model of a disordered alloy, made by putting other elements into a structure from the Materials Project or the Crystallography Open Database and relaxing it with the learned potential PET-OMat"}, "ground_state": {"method": "r²SCAN+rVV10", "program": "our DFT code", "energy_above_hull_meV_per_atom": 2, "magnetic_order": "none"}, "notes_on_the_results": {"notes": ["VASP then relaxed the perfect cell and four of the defect's structures in HSE06, on the same lattice but without dispersion forces. The perfect cell's atoms moved by up to 0.01 Å, which gained 0.01 eV, and the defect's structures were given the same moves beforehand. The valence-band top is the perfect cell's highest level, moved by r²SCAN's step from its k-point to the true top, and the gap of 1.3 eV is HSE06's by our DFT code. These values leave out spin–orbit coupling, which narrows the ground state's gap by 0.25 eV.", "With r²SCAN+rVV10, VASP also relaxed the states that are stable or nearly so in a larger supercell, of 128 atoms whose images lie 18.4 Å apart, and corrected them likewise. That changed their energies by +0.18 eV at +2, +0.12 eV at +1 and +0.11 eV at 0. HSE06 wasn't run in that cell, and its energies at those charges are given the same changes.", "As the Fermi level rises through the gap, the defect's charge goes from +2 to +1, then 0. (+2/+1) lies 0.25 eV above the valence-band top and 1.03 eV below the conduction-band bottom. (+1/0) lies 0.30 eV above the valence-band top and 0.97 eV below the conduction-band bottom. No negative state was found to be stable in the gap.", "Counting from the valence-band top, the study from r²SCAN+rVV10's energies, in the same gap, has (+2/+1) at 0.19 eV; (+1/0) at 0.31 eV.", "At a charge of 0, it has 3 Cd at 2.77 to 2.98 Å and 1 Te at 2.84 Å, and one Te atom has moved 1.6 Å away from it. At a charge of +1, with one unpaired electron and 70% of the atoms' spin on two Te, it has 1 Te at 2.75 Å and 3 Cd at 2.84 to 3.06 Å, and one Te atom has moved 1.6 Å away from it. At a charge of +2, it has 3 Te at 2.88 Å and 3 Cd at 3.10 Å.", "The defect's own relaxation in HSE06 gained 0.04 eV at +2, 0.04 eV at +1, 0.03 eV at 0 and 0.07 eV at −2.", "At a charge of +1 the defect can capture an electron from the conduction-band bottom, which frees 0.97 eV. The atoms then move, by 4.7 amu^½ Å in mass-weighted distance, and give 0.18 eV to phonons, so the emission peaks at 0.79 eV. Of that relaxation, 0.06 eV is the correction for the cell's size, mostly for the ions' polarisation beyond it. The motion and its forces are only those within the cell. By the forces that set off that motion, the phonons' mean energy is 15 meV, and so the Huang–Rhys factor is 12. That makes the band 0.12 eV wide at half its height in the cold, and 0.23 eV at 300 K. The two states' parabolas cross 0.86 eV up, which is the classical barrier to capture without light. Any error in HSE06's gap passes into these energies. Stiff modes rule the phonons' mean energy, so the Huang–Rhys factor is a lower bound. In our one test, HSE06 put the emission of C in GaN 0.6 eV too low.", "That near the valence-band top, and at so high a charge, (+2/+1) may not lie in the gap at all, given the error of the correction for the cell's size.", "The charge +1 is stable by only 0.02 eV, which is within this method's error, so it may not be stable at all.", "The remaining notes are on the crystal's structure and ground state.", "The ground state's band edges weren't searched for again with spin–orbit coupling, so its gap with that may be too wide."]}, "run_times": {"this_property": ["Our DFT code, r²SCAN single point, 2 runs (16 atoms): 5 s (16 k-points) and 16 s (4×4×4 k-mesh) on 4 vCPUs (AMD EPYC).", "Our DFT code, r²SCAN single point with band energies (16 atoms, 4×4×4 k-mesh, bands at 20 k-points): 15 s on 16 vCPUs (AMD EPYC).", "Our DFT code, r²SCAN single point with band energies, 2 runs (16 atoms, 4×4×4 k-mesh): 23 s (bands at 2 k-points) and 26 s (bands at 4 k-points) on 4 vCPUs (AMD EPYC).", "Our DFT code, HSE06 single point with band energies (16 atoms, 3×3×3 k-mesh, bands at 1 k-point): 93 s on 16 vCPUs (AMD EPYC).", "Our DFT code, r²SCAN DFPT Γ-point phonons, permittivity and Born charges with their ground state (16 atoms, 4×4×4 k-mesh, further k-points of its own for the field's response): 3.0 min on 16 vCPUs (AMD EPYC).", "pydefect, finite-size charge corrections, 37 runs: 2 to 4 s each on 4 vCPUs, summing to 83 s.", "Its runs, timed or not, include those on the perfect crystal, and the semilocal search for the defect's structures."]}}